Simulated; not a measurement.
{"material": "amorphous Si₇₇Al₂₃ oxynitride with 28% N", "family": "silicate glasses and oxynitrides", "design": {"base": "Si", "second": "Al", "second_percent": 23, "third": null, "third_percent": 0, "fourth": null, "fourth_percent": 0, "nitrogen": 28}, "nominal_atomic_percent": {"Al": 8.67, "N": 17.45, "O": 44.87, "Si": 29.02}, "method": "One cell of this glass, which learned potentials quenched from the melt and DFT then relaxed. One cell's values scatter about the glass's. Springs kept the hot anions from pairing. So fast a quench leaves more disorder than a real glass has, and the composition may really crystallise or unmix. VASP then calculated the cells in r²SCAN+rVV10 at one k-point, without spin. A cell counts as relaxed if no force is over 0.15 eV/Å. A learned potential proposes how the ions follow a strain or a field, and directions in which it slides are pinned. That can leave one cell's modulus a fifth too high. The moduli are Voigt's averages, an upper bound. Neighbours are counted within 1.32 times the cation's usual distance to its three nearest anions, and their means are over the cations. The mean bond length averages each kind of bond's median. The formation energy is from the elements' crystals and molecules, whose runs had their own cutoff and k-meshes, with no correction. The electrons' responses are plain r²SCAN's. The spectrum is of independent electrons on a finer mesh, with the empty bands raised by HSE06's shift. Tauc's line is fitted where α is 30,000 to 200,000 per cm, and no gap is given where it ends well below the cells' lowest transitions. The index is at 633 nm, from ε∞ in a finite field, with that spectrum's dispersion.", "check_against_measurements": {"summary": "Against measurements on dense films and bulk glasses of oxides and oxynitrides, this method's mean error, and its root-mean-square error in a change, were: density 1% low and 5% (45 cases); Young's modulus 18% low and 21% (29 cases); index 1% high and 3% (34 cases); dielectric constant κ 3% low and 37% (76 cases); Tauc gap 13% low and 23% (31 cases, and 1 with no value). Over amorphous materials of all sorts, they were 1% high and 2% for 50 bond lengths, and 1% high and 13% for 53 coordination numbers. No formation energy or thermal conductivity was compared.", "properties": {"density": {"bar": "met", "least_change_taken_as_resolved": "12%"}, "Young's modulus": {"bar": "missed, with an error in a change of 21% (23% among films), against a bar of 11% and 64% for predicting no change", "least_change_taken_as_resolved": "26%"}, "refractive index": {"bar": "missed, with an error in a change of 4.1% among films, against a bar of 3.5% and 19% for predicting no change", "least_change_taken_as_resolved": "7%"}, "dielectric constant κ": {"bar": "missed, with an error in a change of 37% (45% among films), against a bar of 15% and 90% for predicting no change", "least_change_taken_as_resolved": "57%"}, "Tauc gap": {"bar": "missed, with an error in a change of 23%, against a bar of 9% and 39% for predicting no change", "least_change_taken_as_resolved": "26%"}, "mean bond length": {"bar": "missed, with an error in a change of 2.7% among films, against a bar of 2% and 22% for predicting no change", "least_change_taken_as_resolved": "4%"}, "mean coordination number": {"bar": "missed, with an error in a change of 13% (15% among films), against a bar of 10% and 69% for predicting no change", "least_change_taken_as_resolved": "17%"}}}, "atoms_in_the_cell": {"Al": 9, "N": 17, "O": 44, "Si": 28}, "density_g_per_cm3": 2.615, "youngs_modulus_gpa": 113.187, "mean_coordination": 4.027, "mean_bond_length_angstrom": 1.7, "formation_energy_ev_per_atom": -2.392, "bulk_modulus_gpa": 75.7, "shear_modulus_gpa": 45.246, "failures": [], "structure_from_the_learned_potential": {"cubic_cell_side_angstrom": 10.779, "positions_angstrom": {"Al": [[1.019, 10.563, 3.976], [8.608, 10.474, 10.384], [3.387, 3.809, 4.596], [9.91, 7.821, 10.068], [10.246, 1.655, 1.701], [8.039, 5.022, 9.489], [4.038, 3.352, 1.412], [8.926, 10.566, 5.169], [10.092, 6.69, 2.875]], "N": [[8.686, 5.719, 2.143], [5.55, 2.221, 1.207], [1.852, 4.047, 3.374], [2.931, 4.849, 0.961], [10.757, 10.275, 5.446], [0.165, 8.025, 6.956], [6.379, 8.477, 7.646], [7.673, 3.972, 0.223], [3.395, 4.752, 8.781], [5.19, 9.709, 5.195], [0.861, 9.304, 2.643], [6.956, 5.426, 8.076], [9.575, 7.992, 1.309], [8.879, 9.088, 9.169], [1.144, 6.614, 2.513], [10.459, 5.572, 7.16], [6.482, 2.468, 9.113]], "O": [[9.505, 3.108, 2.098], [5.646, 0.528, 7.356], [2.738, 8.669, 9.489], [7.223, 10.296, 0.564], [6.284, 5.938, 5.801], [2.766, 10.584, 4.011], [7.175, 3.528, 2.952], [9.727, 10.769, 1.226], [8.562, 6.523, 10.27], [8.797, 1.488, 4.751], [1.045, 10.227, 8.175], [8.898, 1.269, 9.776], [2.282, 0.159, 10.558], [2.171, 6.554, 7.359], [5.064, 4.282, 10.751], [9.875, 6.851, 4.58], [2.757, 1.998, 1.828], [8.224, 1.83, 7.229], [6.802, 7.694, 1.175], [2.53, 9.345, 6.243], [4.972, 9.225, 0.005], [0.62, 1.37, 3.127], [8.11, 4.006, 5.762], [2.737, 2.183, 4.691], [10.367, 2.961, 6.328], [2.908, 2.613, 10.189], [6.001, 1.17, 3.754], [4.571, 6.778, 7.461], [7.857, 10.058, 6.615], [0.406, 9.216, 10.605], [9.207, 3.705, 8.688], [5.82, 3.244, 6.618], [2.978, 8.162, 1.317], [3.056, 8.083, 3.966], [3.496, 4.74, 6.009], [0.43, 6.813, 9.484], [7.736, 9.917, 4.035], [3.79, 2.234, 7.875], [1.178, 3.379, 8.255], [0.536, 2.042, 0.41], [4.324, 6.78, 10.303], [5.576, 9.607, 2.521], [4.602, 3.493, 3.228], [8.478, 7.467, 6.785]], "Si": [[8.2, 2.26, 8.776], [0.72, 6.738, 7.918], [2.042, 1.633, 0.344], [8.852, 2.565, 5.895], [3.738, 8.224, 10.682], [6.183, 9.227, 1.07], [9.886, 6.922, 6.157], [6.808, 4.576, 6.549], [6.182, 10.307, 3.842], [8.268, 4.091, 1.858], [1.933, 2.35, 3.319], [6.253, 3.097, 10.719], [8.226, 6.953, 1.089], [8.095, 8.765, 7.732], [3.451, 9.431, 4.887], [5.946, 2.496, 2.839], [1.903, 5.193, 2.193], [3.83, 5.273, 10.334], [10.564, 3.942, 7.584], [10.553, 9.357, 1.405], [2.752, 3.202, 8.669], [5.424, 2.104, 7.733], [0.922, 9.509, 6.649], [1.614, 9.807, 9.614], [3.465, 5.656, 7.32], [6.069, 9.884, 6.683], [6.163, 6.787, 7.267], [2.066, 8.07, 2.651]]}}, "structure_relaxed_by_dft": {"cubic_cell_side_angstrom": 10.777, "positions_angstrom": {"Al": [[1.025, 10.556, 3.975], [8.609, 10.482, 10.376], [3.386, 3.802, 4.6], [9.891, 7.817, 10.069], [10.248, 1.651, 1.71], [8.036, 5.017, 9.491], [4.04, 3.349, 1.415], [8.926, 10.57, 5.17], [10.08, 6.697, 2.874]], "N": [[8.678, 5.717, 2.149], [5.542, 2.214, 1.216], [1.859, 4.036, 3.365], [2.927, 4.846, 0.962], [10.753, 10.277, 5.443], [0.177, 8.026, 6.956], [6.38, 8.474, 7.642], [7.676, 3.962, 0.225], [3.414, 4.737, 8.779], [5.19, 9.696, 5.191], [0.862, 9.302, 2.637], [6.966, 5.423, 8.067], [9.572, 7.985, 1.308], [8.875, 9.095, 9.172], [1.133, 6.608, 2.511], [10.461, 5.577, 7.159], [6.482, 2.472, 9.107]], "O": [[9.522, 3.116, 2.096], [5.654, 0.526, 7.351], [2.729, 8.663, 9.482], [7.226, 10.303, 0.563], [6.29, 5.947, 5.792], [2.774, 10.584, 3.998], [7.179, 3.512, 2.949], [9.716, 10.769, 1.236], [8.554, 6.517, 10.274], [8.804, 1.491, 4.733], [1.044, 10.238, 8.175], [8.903, 1.274, 9.764], [2.288, 0.153, 10.56], [2.177, 6.553, 7.396], [5.064, 4.273, 10.762], [9.866, 6.872, 4.579], [2.757, 1.996, 1.83], [8.229, 1.841, 7.218], [6.795, 7.705, 1.173], [2.527, 9.353, 6.241], [4.964, 9.231, 10.773], [0.624, 1.362, 3.128], [8.109, 4.007, 5.741], [2.734, 2.178, 4.709], [10.372, 2.962, 6.321], [2.903, 2.614, 10.191], [5.994, 1.169, 3.775], [4.577, 6.776, 7.459], [7.854, 10.066, 6.613], [0.393, 9.226, 10.599], [9.205, 3.71, 8.683], [5.826, 3.24, 6.612], [2.974, 8.148, 1.308], [3.052, 8.08, 3.959], [3.485, 4.737, 6.013], [0.422, 6.817, 9.497], [7.737, 9.921, 4.033], [3.789, 2.222, 7.872], [1.18, 3.384, 8.258], [0.536, 2.032, 0.413], [4.329, 6.774, 10.302], [5.567, 9.62, 2.516], [4.603, 3.492, 3.24], [8.484, 7.473, 6.797]], "Si": [[8.197, 2.267, 8.768], [0.719, 6.742, 7.928], [2.045, 1.628, 0.348], [8.857, 2.568, 5.879], [3.735, 8.22, 10.672], [6.176, 9.237, 1.065], [9.89, 6.93, 6.16], [6.812, 4.578, 6.538], [6.179, 10.305, 3.843], [8.271, 4.09, 1.86], [1.938, 2.341, 3.326], [6.254, 3.085, 10.726], [8.213, 6.948, 1.097], [8.093, 8.774, 7.735], [3.452, 9.428, 4.883], [5.941, 2.487, 2.843], [1.901, 5.19, 2.194], [3.835, 5.265, 10.335], [10.566, 3.946, 7.58], [10.546, 9.354, 1.405], [2.756, 3.196, 8.666], [5.426, 2.102, 7.731], [0.918, 9.519, 6.649], [1.609, 9.807, 9.613], [3.467, 5.654, 7.325], [6.062, 9.876, 6.681], [6.169, 6.783, 7.267], [2.061, 8.066, 2.644]]}}, "run_times": ["melt and quench on the learned potential PET-MAD-S 1.6 (with VASP's single points, to correct its pressure), 6 runs (98 to 101 atoms): 5,594 to 6,881 s each on 4 vCPUs (AMD EPYC).", "r²SCAN+rVV10 relaxation in VASP, 6 runs (98 to 101 atoms): 273 to 425 s each on 16 vCPUs (AMD EPYC).", "r²SCAN response to a field in VASP, 4 runs (98 to 101 atoms): 902 to 1,259 s each on 16 vCPUs (AMD EPYC).", "r²SCAN+rVV10 force constants in VASP, 4 runs (98 to 101 atoms): 376 to 1,197 s each on 16 vCPUs (AMD EPYC, Intel Xeon).", "r²SCAN+rVV10 elastic constants in VASP, 6 runs (98 to 101 atoms): 673 to 1,253 s each on 16 vCPUs (AMD EPYC).", "HSE06 levels in VASP, 4 runs (98 to 101 atoms): 85 to 159 s each on 16 vCPUs (AMD EPYC, Intel Xeon).", "r²SCAN optical spectrum in VASP, 4 runs (98 to 101 atoms): 557 to 696 s each on 16 vCPUs (AMD EPYC, Intel Xeon)."]}